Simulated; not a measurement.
{"formula": "Y8GeAs3Te3", "space_group": "R-3m", "property": "plasma frequency and Fermi velocity", "method": {"name": "r²SCAN+rVV10", "program": "The DFT code and BoltzTraP2 26.3.1", "known_error": "In our tests on 28 metals, its plasma frequencies missed the measured ones by 13% in the median and were mostly too high, most of all in the magnets Fe and FeSn, at 1.7 and 2.6 times the measured."}, "notes": ["BoltzTraP2 interpolated the bands from 146 irreducible k-points. The sums over the Fermi surface are at 300 K, without spin–orbit coupling. The plasma frequency is Drude's, unscreened. All electrons are taken to have one mean free path λ, which isn't calculated. Correlations that make electrons heavier are left out."], "values": {"plasma_frequency_eV": 2.84, "rms_fermi_velocity_1e5_m_per_s": 4.64, "resistivity_times_mean_free_path_1e-16_ohm_m2": 30.4, "lowest_plasma_frequency_eV": 2.31, "highest_plasma_frequency_eV": 3.07, "resistivity_times_mean_free_path_along_best_axis_1e-16_ohm_m2": 26.7, "resistivity_times_mean_free_path_along_worst_axis_1e-16_ohm_m2": 42.0}, "structure": {"cell": {"a": 8.328, "c": 20.901}, "sites": [["Y", "6c", 0, 0, 0.2607], ["Y", "18h", 0.1663, 0.8337, 0.5922], ["Ge", "3a", 0, 0, 0], ["As", "9e", 0.5, 0, 0], ["Te", "9d", 0.5, 0, 0.5]], "relaxed_in": "r²SCAN+rVV10", "starting_structure": "a calculated one from the Alexandria database"}, "ground_state": {"method": "r²SCAN+rVV10", "program": "dft", "energy_above_hull_meV_per_atom": 69, "magnetic_order": "none"}, "notes_on_the_results": {"notes": ["The plasma frequency is 3.07 eV in the ab plane and 2.31 along c, with a root mean square of 2.84. On their own k-mesh, these sums have 0.40 states per eV and atom at the Fermi level.", "The resistivity times λ is 26.7 × 10⁻¹⁶ Ω m² in the ab plane and 42.0 along c, with a harmonic mean of 30.4."]}, "run_times": {"this_property": ["r²SCAN+rVV10 single point with band energies, 5 runs (15 atoms, 5×5×5 k-mesh): from 13 s (bands at 65 k-points) to 26 s (bands at 320 k-points) on 16 vCPUs, summing to 99 s.", "BoltzTraP2, band interpolation and Boltzmann transport, 3 runs (15 atoms, 5 bands): from 4 s (32 irreducible k-points) to 4 s (146 irreducible k-points) on 4 vCPUs (Intel Xeon), summing to 12 s.", "Together these used 27 vCPU-minutes."]}}